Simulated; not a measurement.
{"film": "amorphous Ga–Zn oxide (Ga:Zn = 1:1)", "defect": "an oxygen vacancy", "method": "Plane-wave PAW DFT in VASP 6.6.1, with the potentials In_d, Ga_d_GW, Zn, O and H, at 450 eV, in a periodic amorphous cell of about 72 metal atoms, made self-consistent at the one k-point (¼, ¼, ¼). Each run begins with a rough one in PBEsol, which in a charged cell gives a BRMIX warning, as it starts from neutral atoms. Every run is a single point at a structure that r²SCAN relaxed in our DFT code, in a cell that a learned potential had quenched. A defect's structure is a minimum from a search about one site. It needn't be the lowest there, nor its charge the stable one. The cell has one defect for about 100 O, and a uniform background cancels any charge. Its O are matched to the perfect film's by the least movement, which also names any vacant site, and a distance from the defect is from the nearest of that site and its H. r²SCAN and LAK are meta-GGAs, and HSE06 is a screened hybrid. A quadrupole coupling, as NMR sees it, is C_Q = eQV_zz/h, where V_zz is the largest principal value in size of the electric field gradient at the nucleus, with the atoms at rest and no spin. η is that tensor's asymmetry, from 0 to 1, and near 1 the sign of C_Q means little. Q is 2.85783 for ²H, −25.58 for ¹⁷O, 772 for ¹¹⁵In, 107 for ⁷¹Ga and 122 for ⁶⁷Zn, in mb (Pyykkö, Mol. Phys. 116, 1328, 2018), the last good to 8%. The cores are frozen, so their polarisation is left out. The atoms described are any H, any hydroxyl's O, the nearest metal to any H on metal and, where electrons are trapped, the nearby metal or pair of metals whose spheres gain most s electrons in r²SCAN. Beside an H, those must also match the metals that hold the electrons in our DFT code. If that leaves no O or no metal, the most changed one is added, which is that within 4 Å whose 1s level the defect moves most, up or down. In, Ga and Zn count as bonded to O within 2.65, 2.35 and 2.5 Å, and to H within 2.45, 2.2 and 2.25, and H to O within 1.3.", "film's_making": "The film is modelled by 8 cubic, periodic and stoichiometric cells of 162 atoms, with no surface and no hydrogen of their own. A learned potential cooled each from a melt, at 10 K/ps from 1,900 to 700 K, at no pressure. r²SCAN relaxed the cells to zero pressure, though a cube keeps a shear stress of about 1 GPa, and aged them: it put a vacancy (neutral, and +2) or a proton at each O, or a hydride beside each metal atom, relaxed, undid that and relaxed again, and kept any form that was over 0.04 eV lower with no O–O or metal–metal bond. A wider search can still find lower ones. A sputtered or ALD film isn't made so, and its structure may differ.", "known_errors": "Against PySCF's r²SCAN with all electrons in 11 small molecules, the gradients at In, Ga and Zn were on average 10 to 12% too small with the usual potentials, and 2 to 4% with semicore ones, which free the next s and p shells. With either they were about 4% too small at O, and 3% too large at H. In four cells of amorphous InGaZnO₄, semicore potentials raised In's by 10%, Ga's by 9% and Zn's by 4%. No value here is corrected for that. In five defects' cells with the usual potentials, a cutoff of 600 eV or four k-points moved an element's in r²SCAN by under 1% on average. No larger cell was tried, and no second code has repeated a film.", "lab_check": "Against seven measured couplings of Zn, Ga and O in crystalline oxides and hydroxides, r²SCAN's median miss was 20%, which misses our bar of 15%, LAK's 20% and HSE06's 18%. r²SCAN's were 20 to 26% too small at three Ga, 43% at the one Zn, and up to 17% too large at three O. With semicore potentials, which we tried afterwards, its median miss was 18%. We found none at In or H, or in a film.", "series": "Quadrupole couplings: oxygen vacancies in amorphous Ga–Zn oxide (Ga:Zn = 1:1)", "cell": {"name": "cell 1, site 151", "atoms_with_no_defect": "Ga36 Zn36 O90", "side_Å": 12.61, "film's_density_g/cm³": 5.17}, "charge": "+2", "metals_about_the_vacant_site_in_the_perfect_film": "Ga2Zn2", "atoms_within_4_Å_of_the_defect_or_described_below,_by_their_numbers_in_this_cell,_xyz_in_Å": "the vacant site: 0.00 0.00 0.00; Ga 15: -0.56 -1.57 -0.56; O 107: -1.74 -0.07 -0.81; O 132: 0.59 -2.02 0.80; Ga 29: -1.24 1.73 -1.00; Zn 56: 2.00 1.03 -1.10; O 145: 0.44 2.02 -1.80; O 77: -1.34 2.33 0.69; Zn 45: -1.02 1.33 2.21; Zn 59: 1.49 -0.88 2.26; O 130: 0.93 1.20 2.49; O 113: 0.31 -2.10 -2.11; O 106: 2.95 1.55 0.34; O 76: 2.53 -0.34 -2.29; O 119: -1.82 -2.82 -0.90; O 151: -0.08 -1.40 3.31; Ga 27: -3.68 -0.32 -0.47; Zn 60: 0.56 1.09 -3.58; Zn 36: 2.18 2.64 1.64; Ga 18: 2.07 -2.11 -2.63", "about_this_form": ["The film doesn't go back once this defect is undone, so its changes include a lasting rearrangement."], "nuclei": [{"nucleus": "¹⁷O of atom 107", "is": "the most changed O within 4 Å", "neighbours_(and_how_many_O_each_metal_has)": "Ga at 1.88 Å (4 O), Ga at 1.92 Å (4 O), Ga at 1.98 Å (4 O)", "from_the_defect_Å": 1.92, "in_the_perfect_film": "Ga at 1.81 Å (4 O), Ga at 1.85 Å (4 O), Zn at 1.98 Å (5 O)", "moved_from_there_Å": 1.15, "in_the_perfect_film_in_r²SCAN": {"C_Q_MHz": 4.86, "η": 0.76}, "C_Q_MHz": {"r²SCAN": 6.2, "LAK": 5.81, "HSE06": 6.41}, "η": {"r²SCAN": 0.28, "LAK": 0.3, "HSE06": 0.27}}, {"nucleus": "⁶⁷Zn of atom 56", "is": "the most changed metal within 4 Å", "neighbours": "O at 1.80, 1.88 and 1.98 Å; nearest metal Zn at 2.71 Å", "from_the_defect_Å": 2.51, "in_the_perfect_film": "O at 1.84, 1.92, 2.03 and 2.18 Å; nearest metal Zn at 2.84 Å", "moved_from_there_Å": 0.52, "in_the_perfect_film_in_r²SCAN": {"C_Q_MHz": 30.2, "η": 0.74}, "C_Q_MHz": {"r²SCAN": 55.6, "LAK": 56.4, "HSE06": 56.4}, "η": {"r²SCAN": 0.48, "LAK": 0.46, "HSE06": 0.53}}], "other_atoms_within_4_Å": {"columns": "the atom (and its neighbours), its distance from the defect in Å, C_Q in MHz in the perfect film in r²SCAN, the same here in r²SCAN, LAK and HSE06, and η here in r²SCAN", "rows": ["Ga 15 (4 O) 1.76 -16.4 -15.7 -15.7 -16.4 0.48", "O 132 (Ga2Zn) 2.25 4.92 6.58 6.21 6.76 0.52", "Ga 29 (4 O) 2.36 18.9 -13.9 -13.9 -14.6 0.22", "O 145 (GaZn3) 2.74 3.68 2.47 2.40 2.56 0.45", "O 77 (GaZn2) 2.77 4.80 5.23 4.87 5.44 0.65", "Zn 45 (3 O, was 4 O) 2.77 35.8 52.5 53.4 53.0 0.44", "Zn 59 (4 O) 2.84 29.1 -25.7 -26.1 -26.7 0.57", "O 130 (GaZn3) 2.91 -2.12 -2.23 -2.20 -2.33 0.25", "O 113 (Ga3) 2.99 5.28 5.65 5.29 5.82 0.50", "O 106 (Zn3) 3.35 4.12 3.68 3.29 3.86 0.83", "O 76 (GaZn2) 3.43 -4.22 -4.52 -4.28 -4.71 0.70", "O 119 (Ga2Zn) 3.48 5.17 4.39 4.16 4.58 0.46", "O 151 (GaZn2) 3.59 4.06 5.55 5.25 5.71 0.17", "Ga 27 (4 O) 3.72 20.5 -17.5 -17.7 -18.4 0.48", "Zn 60 (4 O) 3.79 -19.5 -20.2 -20.5 -21.0 0.60", "Zn 36 (4 O) 3.80 -20.3 -22.4 -22.5 -23.3 0.55", "Ga 18 (4 O) 3.96 11.9 -14.9 -14.8 -15.4 0.75"]}, "run_times": ["r²SCAN ground state, with core levels and field gradients, in VASP, 2 runs (161 to 162 atoms): 347 to 800 s each on 16 vCPUs (AMD EPYC).", "LAK ground state, with core levels and field gradients, in VASP (161 atoms): 562 s on 16 vCPUs (Intel Xeon).", "HSE06 ground state, with core levels and field gradients, in VASP (161 atoms): 2,348 s on 16 vCPUs (Intel Xeon)."]}